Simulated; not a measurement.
{"material": "Al0.83Sc0.17N with Gd on 16.7% of the cation sites, stress-free", "series": ["Wurtzites with 8 Gd on cation sites, in a cell of 48 formula units, stress-free: the host changes", "Al0.83Sc0.17N with 8 X on cation sites, in a cell of 48 formula units, stress-free: the element X changes", "Al0.83Sc0.17N with n Gd on cation sites, in a cell of 48 formula units, stress-free: the number n changes"], "method": "Plane-wave PAW DFT in our DFT code, with static nuclei, in a neutral periodic cell of 48 formula units, Al32Sc8Gd8N48. Structures were searched with the learned potential PET-MAD, which also proposed the steps, and relaxed on r²SCAN+rVV10's forces at the k-point (¼, ¼, ¼). Values in r²SCAN, PBEsol and LDA are each relaxed again in that functional, on its own lattice, and HSE06's are single points on the r²SCAN+rVV10 structures. Energies, gaps and charges are taken on four k-points that include Γ, after a search for lower electronic states, which also tries spin in the main method, and in the others if the gap is narrow. A gap is between the last filled and the first empty level there, a defect's included. The smooth cutoff is centred at 570 eV, or 510 eV in HSE06. The cell's size and c/a are free, and it keeps its hexagonal shape. The cations are in one fixed quasi-random arrangement. The 4f shell of Gd is held in the core. Coordinations are Hoppe's effective ones, with their weighted bond lengths. The dopants' and vacancies' sites aren't searched again in the reversed state, so it can differ in energy. Uniform reversal is a climbing elastic band on which the columns of atoms along c are held in step. The atoms are otherwise free. A barrier is its top over the starting state. That top wasn't tested for a second unstable direction, so a lower way may lie beside it. The polarisation is half the charge that a reversal moves along c, by Berry phases. Those phases, and the images' and the reversed state's energies, are at (¼, ¼, ¼). The steepest slope is the field along c at which the band's own path would run downhill throughout. Nothing is relaxed in a field, so it only estimates the intrinsic coercive field. Real films switch by nuclei and moving walls, at lower fields. The free path holds no atoms, and its barrier depends on the cell's size. It was searched with PET-MAD, on which its way between the saddles rests. The other methods have only the saddle that is highest in the main one.", "known_errors": ["The checks against measurements give mean differences, for r²SCAN+rVV10 unless another method is named. Our marks were set beforehand. A value's is in brackets, and changes between compositions or stresses have to be within 50% of their size, with 80% going the right way.", "The polarisation, against the remanent one of AlScN, AlBN, AlYN, AlGdN, GaScN and ZnMgO films: 7% off on 15 values (mark 10%); the changes are 37% off; 6 of 6 go the right way. This met our marks.", "The steepest slope of a uniform reversal's energy against its polarisation, in stress-free cells, against alloy films' coercive fields: 4.0 times as large on 9 values (mark 50%). This missed our marks. In clamped AlScN it's 6 times. Films switch by nuclei and moving walls.", "That slope's relative changes, against those of coercive fields: the changes are 39% off; 12 of 14 go the right way. This met our marks.", "Barriers have no measured values. Other dopants weren't checked, nor the effects of vacancies.", "VASP's r²SCAN+rVV10 differs by 1% on 6 barriers (of 228 meV per formula unit on average).", "In undoped crystals, on 24 barriers (of 409 meV per formula unit on average), the differences from the RPA are 3% for r²SCAN+rVV10, 4% for r²SCAN, 8% for PBEsol, 4% for LDA and 2% for HSE06.", "The free path is searched twice, the second time harder, and the lower sound one is kept. ", "Our DFT code warns that the Berry phases' mesh is coarse, but 2×2×4 k-points changed 7 polarisations by 0.2% at most.", "Another quasi-random arrangement of the dopants changed 12 uniform barriers by 4% on average, and 19 meV per formula unit at most."], "starting_state": {"r²SCAN+rVV10": {"a_A": 3.31, "c_A": 5.113, "c_over_a": 1.545, "mean_u": 0.3924, "least_and_most_buckling_of_a_column_A": [0.27, 0.69], "volume_per_cation_site_A3": 24.26, "by_element": {"Al": {"coordination": 3.9, "bond_A": 1.916, "bader_charge_e": 2.48}, "Gd": {"coordination": 4.0, "bond_A": 2.238, "bader_charge_e": 1.85}, "Sc": {"coordination": 4.0, "bond_A": 2.092, "bader_charge_e": 1.89}, "N": {"coordination": 3.5, "bond_A": 1.956, "bader_charge_e": -2.28}}}, "gap_eV": {"r²SCAN+rVV10": 3.31, "HSE06": 4.08}}, "uniform_reversal": {"by the layered hexagonal structure": {"motion": "Each buckled layer flattens, and buckles the other way.", "barrier_meV_per_formula_unit": {"r²SCAN+rVV10": 175.1, "r²SCAN": 183.8, "PBEsol": 134.0, "LDA": 131.8, "HSE06": 171.0}, "polarisation_uC_per_cm2": {"r²SCAN+rVV10": 108.9, "r²SCAN": 109.0, "PBEsol": 107.5, "LDA": 108.7}, "steepest_slope_as_a_field_there_and_back_MV_per_cm": {"r²SCAN+rVV10": [20.3, 23.1], "r²SCAN": [21.3, 24.1], "PBEsol": [16.2, 18.6], "LDA": [16.1, 18.8]}, "reversed_state's_energy_meV_per_formula_unit": {"r²SCAN+rVV10": -13.4, "r²SCAN": -13.2, "PBEsol": -11.8, "LDA": -12.3}, "r²SCAN+rVV10": {"anions'_mean_travel_against_the_cations_A": 1.104, "effective_charge_of_an_anion_over_that_travel_e": -2.98, "images": {"charge_switched_uC_per_cm2": [0.0, 6.4, 15.5, 28.6, 47.7, 75.4, 110.4, 145.4, 172.4, 190.8, 203.2, 211.8, 217.7], "energy_meV_per_formula_unit": [0.0, 8.9, 34.9, 74.2, 119.9, 159.1, 174.4, 158.3, 116.4, 67.2, 24.5, -3.5, -13.4], "largest_force_left_eV_per_A": 0.03}}, "top": {"r²SCAN+rVV10": {"a_A": 3.478, "c_A": 4.464, "c_over_a": 1.284, "mean_u": 0.5015, "least_and_most_buckling_of_a_column_A": [-0.02, 0.02], "volume_per_cation_site_A3": 23.39, "by_element": {"Al": {"coordination": 4.1, "bond_A": 1.967, "bader_charge_e": 2.5}, "Gd": {"coordination": 4.8, "bond_A": 2.265, "bader_charge_e": 1.85}, "Sc": {"coordination": 4.7, "bond_A": 2.114, "bader_charge_e": 1.89}, "N": {"coordination": 4.0, "bond_A": 2.014, "bader_charge_e": -2.29}}}, "gap_eV": {"r²SCAN+rVV10": 1.68, "HSE06": 2.41}}}}, "lowest_free_path_found": {"search": "PET-MAD relaxed 10 paths, towards 1 reversed state. The one that was kept, by its r²SCAN+rVV10 top, began as the route by the layered hexagonal structure, taken by single columns. It has 18 high summits in PET-MAD, of which r²SCAN+rVV10 refined 3.", "barrier_meV_per_formula_unit": {"r²SCAN+rVV10": 43.6, "r²SCAN": 41.0, "PBEsol": 42.2, "LDA": 44.6, "HSE06": 38.3}, "r²SCAN+rVV10": {"barrier_eV_per_cell": 2.09, "barrier_over_the_lowest_uniform_one": 0.25, "columns_at_the_top": {"under a fifth of the way": 9, "on their way": 2, "over four fifths of the way": 13}}, "top": {"r²SCAN+rVV10": {"a_A": 3.321, "c_A": 5.14, "c_over_a": 1.548, "mean_u": 0.5206, "least_and_most_buckling_of_a_column_A": [-0.71, 0.68], "volume_per_cation_site_A3": 24.55, "by_element": {"Al": {"coordination": 3.9, "bond_A": 1.909, "bader_charge_e": 2.48}, "Gd": {"coordination": 4.1, "bond_A": 2.254, "bader_charge_e": 1.88}, "Sc": {"coordination": 3.9, "bond_A": 2.093, "bader_charge_e": 1.89}, "N": {"coordination": 3.5, "bond_A": 1.95, "bader_charge_e": -2.28}}}, "gap_eV": {"r²SCAN+rVV10": 3.14, "HSE06": 3.86}}}, "changes": {"from": "AlN with Sc on 16.7% of the cation sites, stress-free", "the barrier to uniform reversal by the layered hexagonal structure, in meV per formula unit": {"r²SCAN+rVV10": 25.7, "r²SCAN": 25.1, "PBEsol": 18.0, "LDA": 20.1, "HSE06": 24.1, "methods_agree_on_the_sign": "yes"}, "the barrier on the lowest free path found, in meV per formula unit": {"r²SCAN+rVV10": -33.2, "r²SCAN": -33.0, "PBEsol": -31.6, "LDA": -31.8, "HSE06": -35.4, "methods_agree_on_the_sign": "yes"}, "the polarisation that reverses by the layered hexagonal structure, in μC/cm²": {"r²SCAN+rVV10": -14.5, "r²SCAN": -14.5, "PBEsol": -14.8, "LDA": -15.1, "methods_agree_on_the_sign": "yes"}}, "r²SCAN+rVV10_structure_at_the_top_by_the_layered_hexagonal_structure": {"cell_A": [[10.434, 0.0, 0.0], [0.0, 12.048, 0.0], [0.0, 0.0, 8.929]], "fractional_positions": {"Al": "0.0059 0.9994 0.9769; 0.1702 0.2390 0.9782; 0.0016 0.1576 0.2076; 0.1734 0.4097 0.2141; 0.0011 0.0004 0.4707; 0.0015 0.1523 0.7390; 0.0080 0.4978 0.9838; 0.1657 0.7615 0.9646; 0.1665 0.9272 0.2142; 0.0099 0.5041 0.4623; 0.1651 0.7608 0.4821; 0.0042 0.6797 0.7352; 0.1624 0.9241 0.7331; 0.3271 0.9992 0.9744; 0.4961 0.2449 0.9781; 0.3407 0.1617 0.2059; 0.4927 0.4038 0.2232; 0.5090 0.2470 0.4646; 0.3393 0.1546 0.7402; 0.3327 0.4975 0.9807; 0.4889 0.7605 0.9775; 0.4922 0.9237 0.2089; 0.4846 0.7518 0.4664; 0.4919 0.9237 0.7381; 0.8436 0.2413 0.9816; 0.6674 0.1707 0.2049; 0.8387 0.2409 0.4627; 0.6693 0.1651 0.7422; 0.8328 0.7630 0.9724; 0.8358 0.9284 0.2084; 0.6539 0.4914 0.4608; 0.8420 0.9267 0.7404", "Gd": "0.1726 0.2384 0.4684; 0.1666 0.4140 0.7304; 0.0038 0.6749 0.2147; 0.6630 0.0112 0.4738; 0.8443 0.4052 0.7160; 0.6639 0.4923 0.9790; 0.8328 0.7544 0.4782; 0.6576 0.6734 0.7232", "Sc": "0.3322 0.9936 0.4731; 0.4941 0.3995 0.7163; 0.3276 0.6744 0.2153; 0.3361 0.5058 0.4609; 0.3244 0.6761 0.7272; 0.6640 0.0020 0.9747; 0.8435 0.4041 0.2263; 0.6526 0.6751 0.2209", "N": "0.0031 0.9997 0.2135; 0.1722 0.2413 0.2047; 0.9853 0.1537 0.4677; 0.1627 0.4239 0.4572; 0.0028 0.9987 0.7357; 0.1690 0.2212 0.7432; 0.0046 0.1603 0.9814; 0.1716 0.4124 0.9879; 0.0174 0.4901 0.2143; 0.1752 0.7757 0.2153; 0.0206 0.6632 0.4881; 0.1523 0.9175 0.4761; 0.0035 0.5261 0.7340; 0.1557 0.7679 0.7343; 0.0010 0.6735 0.9637; 0.1668 0.9227 0.9724; 0.3299 0.0032 0.2150; 0.5008 0.2433 0.2098; 0.3654 0.1600 0.4711; 0.4997 0.4025 0.4631; 0.3296 0.9979 0.7333; 0.5011 0.2272 0.7355; 0.3365 0.1598 0.9774; 0.4776 0.4020 0.9785; 0.3364 0.4911 0.2179; 0.4897 0.7683 0.2096; 0.3238 0.6822 0.4722; 0.4921 0.9021 0.4711; 0.3443 0.5068 0.7258; 0.4831 0.7719 0.7360; 0.3266 0.6668 0.9741; 0.4843 0.9197 0.9774; 0.6625 0.0068 0.2124; 0.8382 0.2305 0.2141; 0.6724 0.1950 0.4709; 0.8507 0.4118 0.4603; 0.6644 0.0002 0.7371; 0.8395 0.2187 0.7327; 0.6693 0.1802 0.9770; 0.8587 0.4019 0.9816; 0.6564 0.4865 0.2361; 0.8188 0.7721 0.2096; 0.6316 0.6556 0.4598; 0.8493 0.9300 0.4738; 0.6583 0.4875 0.7047; 0.8478 0.7688 0.7432; 0.6593 0.6854 0.9797; 0.8449 0.9233 0.9768"}}, "run_times": ["one route's r²SCAN+rVV10 relaxations and elastic bands in our DFT code, with starts and steps from PET-MAD (96 atoms): 732 s on 8 vCPUs (AMD EPYC).", "a search for paths with PET-MAD, and its r²SCAN+rVV10 saddles in our DFT code, 2 runs (96 atoms): 2,257 to 3,983 s each on 16 vCPUs (AMD EPYC).", "r²SCAN+rVV10 single points in our DFT code, with a search for lower electronic states and Bader charges (96 atoms): 1,727 s on 8 vCPUs (Intel Xeon).", "the phases, bands and saddle relaxed again in r²SCAN, in our DFT code, with steps from PET-MAD (96 atoms): 466 s on 8 vCPUs (AMD EPYC).", "r²SCAN single points in our DFT code, with a search for lower electronic states (96 atoms): 619 s on 8 vCPUs (Intel Xeon).", "the phases, bands and saddle relaxed again in PBEsol, in our DFT code, with steps from PET-MAD (96 atoms): 582 s on 8 vCPUs (Intel Xeon).", "PBEsol single points in our DFT code, with a search for lower electronic states (96 atoms): 354 s on 8 vCPUs (AMD EPYC).", "the phases, bands and saddle relaxed again in LDA, in our DFT code, with steps from PET-MAD (96 atoms): 967 s on 8 vCPUs (Intel Xeon).", "LDA single points in our DFT code, with a search for lower electronic states (96 atoms): 226 s on 8 vCPUs (AMD EPYC).", "HSE06 single points in our DFT code, with a search for lower electronic states (96 atoms): 64 s on one H100.", "r²SCAN+rVV10 single points in our DFT code, with a search for lower electronic states and Berry phases (96 atoms): 404 s on 16 vCPUs (AMD EPYC).", "r²SCAN single points in our DFT code, with a search for lower electronic states and Berry phases (96 atoms): 381 s on 8 vCPUs (AMD EPYC).", "PBEsol single points in our DFT code, with a search for lower electronic states and Berry phases (96 atoms): 1,248 s on 8 vCPUs (Intel Xeon).", "LDA single points in our DFT code, with a search for lower electronic states and Berry phases (96 atoms): 433 s on 8 vCPUs (Intel Xeon)."]}